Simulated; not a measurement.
{"film": "CuAl2", "face": "θ-CuAl₂(101)", "precursor": "Cu(acac)2", "co_reactants": ["Al(CH3)3"], "abbreviations": {"Hacac": "acetylacetone (enol), C5H8O2", "acac": "acetylacetonate, C5H7O2"}, "about": "A calculated cycle of thermal atomic layer deposition (ALD), in growth on one face of the film itself, so it says nothing of nucleation on another material. Its values are calculated, and use a measurement only where they say so. The precursor and the process may never have been tried, and volatility wasn't calculated. * marks an adsorbed species, (g) a gas and (s) a solid. Formulas show which atoms are joined, and no multiple bonds.", "caveat": "In rev-vdW-DF2's tests of this slab with Cl, CO and an adatom, a finer k-mesh than the energies' moved an energy of adsorption by up to 0.03 eV (2.5%), a wider cell (where the site was the same) by 0.01 eV (1.1%), and more held layers by 0.11 eV (10.4%), where the percentages are of those energies' mean size. By rev-vdW-DF2's static energies this ending would take up more Al even at the film's Al-poor limit, so a lone fragment here binds to a face that would probably be partly covered. The film is taken to be this form of the crystal, though it may grow in another, or be amorphous.", "series": ["Thermal ALD on θ-CuAl₂(101) with Al(CH3)3, in which the metal's precursor changes", "Thermal ALD on θ-CuAl₂(101) from Cu(acac)2, in which the co-reactant changes", "Thermal ALD from Cu(acac)2 and Al(CH3)3, in which the film or its face changes"], "conditions": "Cu(acac)2 at 10 Pa for 2 s, then Al(CH3)3 at 100 Pa for 10 s, each followed by 5 s in vacuum. Single Al(CH3)3 units are in equilibrium with larger molecules, which are taken to land as such units with no barrier.", "method": {"slab": "The slab was cut from the crystal at rev-vdW-DF2's lattice (a = 6.044, c = 4.870 Å), and is 6.3 Å thick, with its lowest 42% of atoms held and Al and Cu outermost. In rev-vdW-DF2 its surface energy is 20% above that of the lowest face that was tried, (001), at chemical potentials midway between those of the film's equilibria with its two neighbouring solids.", "dft": "Plane-wave PAW DFT in our DFT code. Each adsorbed fragment and each step was calculated alone on a slab about 11 to 14 Å wide. Learned potentials proposed poses and paths, and rev-vdW-DF2 gave the structures and the adsorbates' harmonic vibrations. r²SCAN+rVV10, optB88-vdW and RPBE are single points on those. optB88-vdW is close kin to rev-vdW-DF2, so their agreement shows little. RPBE has no dispersion, and can leave a molecule unbound on those structures, which acts as a false barrier to its landing, so its kinetics means little for bulky precursors.", "network": "The steps were listed by rule: the loss of each ligand, the scissions of small fragments, chosen transfers of H and of ligands, and the ways to volatile products. A step outside that list may be faster. A metal complex or silane that any of our cycles doses is taken only in the pose in which it lands, even where a step makes it on the face. Some have a form that is lower by 0.2 to about 2 eV, so such a step can be far too slow. A larger ligand breaks down only by the one or two routes that a rough search with the learned potential PET-MAD found easiest, and takes H in one order. That choice matters: for one Ru precursor, adding other cycles' carbon fragments cut the growth 7 to 600 times, and the precursor's own deposition thousands of times. The co-reactant by itself runs on all this cycle's steps, which depend on the precursor's ligands, so its own deposit, and whether growth counts as self-limited, can differ greatly between cycles on one face.", "rates": "Harmonic transition-state theory, on the adsorbates' own modes less a saddle's lowest, with those under 50 cm⁻¹ raised to that, and ideal gases with their full entropy. There's no tunnelling, and equivalent paths count once. Diffusion and a molecule's landing in its adsorbed state are assumed to have no barrier. An atom joins or leaves a solid, with no barrier, as a bare adatom. On a flat face a lone one usually lies well above the solid, so the last ligand may leave more easily at a real step or island. A metal atom can also do so with one of the face's O, as at a kink, and in a further run with one halogen. Either can give etching, which may or may not be real. Where DFT's layers of a compound film's own elements, or of Al or Zn, gather into islands, atoms also pass straight between those and the solids, which can speed etching as well as growth, though a step's values are a lone adatom's. Other atoms first have to leave theirs.", "simulation": "Our own mean-field rate equations, with 15 sites a nm² and nothing fitted to measurements, ran from the clean face for up to 100 cycles. Residues can go on building up for thousands, so even a growth that isn't marked as still changing may later fall, or stop. By-products never return, one with a metal, Si or B but no C or H leaves no faster than its vapour pressure in that functional allows (where it isn't also a reactant, and the calculated solids and 100 Pa of O2 can make it up; RPBE's is often many powers of ten above the others', and can give false etching), and the face keeps its structure. In a cycle, residues stay on top and block the face, and a solid that their chemical potentials favour is only noted. The precursor was also run by itself, on the steps that all its cycles on this face share, and once more with its metal's carbides, nitrides, oxides and phosphides free to grow and one atomic layer of the film within reach. Any carbon of its own can also become graphite, with no barrier, in a third such run, and in no other. In those three its own O, and its N except on a nitride, are crowded as its other fragments are. No other solid has a surface of its own, so the model can miss the growth of an oxide that ends a real window. The cycles ended sooner only where they repeated exactly, or were very slow to integrate. Any others are marked as still changing if their deposit varied by over 5% plus 0.005 atoms a nm² in the last 30, unless they swing. A swing's mean can depend on the time steps. The metal and each calculated compound of the film's two elements can grow, with no barrier to nucleation or to mixing, though a bare metal atom reaches a compound only through its pure solid, and one atomic layer of the earlier film can react in each cycle, or in the whole of a reactant's run by itself. Many windows rest on that depth. Bare foreign adatoms that are under 1e-20 a site name no solid, unless the face also holds islands of them, or bare carbon chains.", "crowding": "A fragment's binding weakens as in DFT's layers of it, or of one with the same two or more atoms other than H, and steeply beyond the densest, which a small cell can make too sharp for a large ligand. Any other, and NH3, is raised by the layer's spreading pressure times its van der Waals footprint, and if it's volatile by at most its binding. Any attraction in DFT's layers is left out, unless single atoms gather into islands. A gas with a calculated vapour pressure counts as volatile above 1e-4 Pa, a sharp switch that can itself start or stop the growth. Only this cycle's own layers lend their curves, so another cycle on this face may crowd the same fragment differently. A molecule that may lie on top of the layer takes almost no room, so one that evaporates slowly can pile up past a layer. A metal complex's saddle is raised as its reactants are, and any other by the mean of its two sides. There are no hydrogen bonds between unlike species, so NH3 and H2O are hindered too much. In 5678 of our rev-vdW-DF2 calculations of a fragment or a saddle in a layer of another, made after this rule was chosen, the mean rise was 0.52 eV, and 0.80 eV by this rule, whose mean error was 0.50 eV (77% of the rises' mean size). 40% of those layers were of O, CO, Cl or F, and 75% on pure metals. A full layer can jam, since a step's products need their whole size in it, which can give a false lack of growth. Growth can be very sensitive to those sizes: making one residue 7% smaller cut one cycle's a hundredfold, and giving fragments that differ only in H their own sizes, in place of one, moved some onsets by over 200 K, in several functionals alike. The model also assumes that H crowds only H, that bare metal atoms crowd only each other, that a co-reactant's own O, N, halogen, Si, B, Al or Zn species crowd only each other (but for O beside a halide or oxide precursor), and that all the rest crowd each other. In DFT's layers those groups do crowd each other. The assumption stands in for a real layer's defects and for reactions on top of it, so the groups' amounts can add up to more than a real face holds. One further run has a single group. Where a layer was calculated in two cells, and its lone fragment binds more strongly in the wider one than in the narrower, that gain is left out, as is any smaller repulsion."}, "checks_against_measurements": ["This model missed our pass mark against published processes (70% of each outcome right, and temperatures within 50 K, better than guessing their median and 75% in order). So did an earlier version, whose cases guided its changes. It ran at its own doses, on flat faces, and is fitted to no case, but wasn't built blind to any. Growth counted, self-limited or not, at any temperature that the paper tried, unless one foreign solid stayed favoured. The figures are rev-vdW-DF2's. Its new cases are too few for a pass. Of 6 processes that grew the metal, it grew it in 3, but all of those are just old cases with one more dose. In 6 that grew an oxide or a nitride, it grew no metal, but nothing else either. For 7 precursors, its temperatures of decomposition were a mean 219 K from the published ones (42% of the absolute temperature; +162 K with its sign), or 120 K (23%; +40 K) if their carbon can become graphite, against 85 K for guessing their median. Many of the published ones are only upper bounds, and one is disputed. On the old cases, which are no test of the changes, it grew the metal in 19 of the 24 that did (RPBE in 4, and rev-vdW-DF2 in 2 if every adsorbate crowds every other), and wrongly in 3 of the 11 that didn't. It was off by 78 K (16%; +58 K) in 18 lowest reported temperatures of growth, against 47 K for guessing, and by 267 K (50%; +255 K) in 8 of decomposition, or 126 K (24%; +37 K) with graphite, against 86 K. Temperatures outside 50 to 650 °C count as those ends, and without graphite 9 of the 15 precursors didn't decompose below 650 °C. Most of the processes that grew the metal burn the ligands of Ru, Rh or Ir, and none confirms the model's growth from a chloride, or of a silicide or an aluminide.", "The model also missed our pass mark on published processes for Co, Cu, Ni, Pt, W and four nitrides, with no silicide or aluminide among them. They were listed beforehand, but the model was then changed after runs on closely related cycles, and a few weren't calculated. In rev-vdW-DF2 it grew the metal in 13 of 15 that did (7 if every adsorbate crowds every other, and 4 in RPBE), though two of those were only a Cu precursor's own decomposition. The count stayed at 13 until more of nitrogen's steps were added, which made it 14, but that came after these results had been seen, so the gain is no test. It grew the metal in just 2 of 12 more that had been set aside as poorer tests. It grew a conducting nitride in 2 of 10 that did, and only from 450 °C. Of 28 that gave an oxide, another nitride or nothing, it wrongly grew the conductor in 11 (4 with that crowding), and nothing in 14. With O₂ or O₃ as the only co-reactant, all 12 processes of Co, Cu, Ni and W really gave oxides, but it gave the metal in 7. It was off by a mean 122 K (23% of the absolute temperature; +89 K with its sign) in 11 lowest reported temperatures of growth, most of all on the nitrides, against 79 K for guessing their median. In 11 temperatures of decomposition, many only bounds and none on Cu or Ni, it was off by 264 K (51%; +264 K), or 135 K (26%; +84 K) with graphite, against 66 K. Those figures count as 650 °C the 2 that didn't grow below that, and the 7 that didn't decompose (1 with graphite).", "Against the tabulated enthalpies of 26 whole reactions of 12 precursors (halides, carbonyls and RuO₄), for each molecule of precursor, the mean absolute error was 1.57 eV (47% of the mean size) in rev-vdW-DF2, 1.59 (47%) in r²SCAN+rVV10, 1.94 (57%) in optB88-vdW and 1.76 (52%) in RPBE. Every one was too far uphill in every method, so the methods' spread doesn't show this error. VASP repeated three of them in all but RPBE, and was a further 0.05 to 0.36 eV uphill (2% to 13% of the error). In rev-vdW-DF2, 93 differences between them of over 0.3 eV (5.1 on average) were 15% off, and 95% had the right sign. So rev-vdW-DF2 missed our pass mark (0.5 eV and 15%). For 3 that burn two precursors' ligands, the mean absolute error was 5.53 eV (8.9% of the mean size) in rev-vdW-DF2, 4.46 (7.1%) in r²SCAN+rVV10, 5.67 (9.1%) in optB88-vdW and 4.88 (7.8%) in RPBE. So rev-vdW-DF2 missed our pass mark (the same).", "Against 15 barriers of small molecules on Ru, Rh, Ir and NiAl, derived from measurements (three are those of functionals that match molecular beams, one of them RPBE), the mean absolute error was 0.41 eV (46% of the mean size) in rev-vdW-DF2, 0.50 (55%) in r²SCAN+rVV10, 0.35 (39%) in optB88-vdW and 0.16 (18%) in RPBE. On average rev-vdW-DF2 put the 7 from the gas 0.56 eV (77%) too low, the 5 splittings on the surface 0.29 eV (31%) too low and the 3 recombinations 0.28 eV (22%) too high. In rev-vdW-DF2, 29 differences between them of over 0.2 eV (0.87 on average) were 58% off, and 86% had the right sign. So rev-vdW-DF2 missed our pass mark (0.2 eV and 25%, with differences under 50% off and 85% right in sign). RPBE met it. Trends between faces are barely tested. No measured case had a halogen, a precursor or a large ligand, or was on Mo or a silicide.", "Against 9 binding energies of H, O and small molecules on Ru, Rh and Ir, derived from measurements, the mean absolute error was 0.33 eV (29% of the mean size) in rev-vdW-DF2, 0.49 (43%) in r²SCAN+rVV10, 0.33 (29%) in optB88-vdW and 0.29 (25%) in RPBE. In rev-vdW-DF2, all of them were too strong. RPBE's error is mostly that of NH₃ and two alkanes, which it binds too weakly or not at all. In rev-vdW-DF2, 7 differences between them of over 0.2 eV (0.61 on average) were 25% off, and 100% had the right sign. So rev-vdW-DF2 missed our pass mark (0.2 eV and 25%, with differences under 50% off and 85% right in sign). Trends between faces are barely tested. No measured case had a halogen, a precursor or a large ligand, or was on Mo or a compound."], "this_network": {"fragments": 59, "steps": {"with a saddle": 82, "with no saddle on their lowest proposed path": 3, "with an estimated top": 1}, "layers": 14}, "how_steps_are_given": "Each functional's list is the reaction energy and the barrier (electronic, in eV), and log10 of the rate constant per second at 200, 300 and 400 °C. All are for the bare face, and count from reactants that lie apart, so crowding changes them. A rate is the constant times each reactant's coverage, and a landing's is for one site at its dose's pressure. The bonds and the prefactor are rev-vdW-DF2's, and the prefactor goes with the electronic barrier at 300 °C. The lists of fastest steps rank only scissions, chosen transfers and desorption, and not additions or most other reverse steps, which may be faster.", "cycle": {"simulation": "rev-vdW-DF2's at 300 °C", "outcome": "growth, off the film's composition, with solid C favoured; the co-reactant by itself, from the clean face, goes on depositing its own metal", "its last cycle's balance for each Cu atom, to two figures, without traces but with side reactions, which an endless supply of gas can make huge": "Cu(acac)2(g) + 2.4 Al(CH3)3(g) → 0.11 Cu9Al4(s) + 2 Al(acac)(CH3)2(g) + 3.4 CH3(g)", "route": "One closed route along that cycle's net flows, for one unit of Cu9Al4. Others run beside it, so its net reaction needn't be the balance.", "net": {"reaction": "9 Cu(acac)2(g) + 22 Al(CH3)3(g) → Cu9Al4(s) + 18 Al(acac)(CH3)2(g) + 30 CH3(g)", "electronic energy, and free energy at 200, 300 and 400 °C with each gas at 1 bar, in eV": {"rev-vdW-DF2": [4.21, -7.02, -8.93, -10.83], "r²SCAN+rVV10": [-1.58, -12.81, -14.72, -16.62], "optB88-vdW": [3.49, -7.74, -9.64, -11.54], "RPBE": [5.67, -5.56, -7.47, -9.37]}, "agreement": "The functionals agree on the sign at 300 °C, where they differ by up to 7.25 eV, or 71% of its mean size.", "by_other_methods": {"about": "Enthalpy at 298 K, partly from measurement. The gases and the solid's free atoms are in each method, in Gaussians, with rev-vdW-DF2's vibrations. The atoms condense by their elements' measured enthalpies of sublimation (CRC Handbook, 2000), and a compound forms from its elements in rev-vdW-DF2. It has no spin–orbit coupling, whose lowering of a heavy atom would put deposition further downhill. No rate or simulation uses it. Against the tabulated enthalpies of 12 reductions of gaseous halides and oxides by H₂, the mean absolute error was 0.46 eV (20% of the mean size) in ωB97M-V, 0.55 (23%) in ωB97M(2) and 0.35 (15%) in CCSD(T). So ωB97M-V missed our pass mark (0.5 eV and 15%). On the 26 reactions by which the slabs' methods were checked, the mean absolute error was 0.72 eV (21% of the mean size) in ωB97M-V, 0.85 (25%) in ωB97M(2) and 0.32 (9.4%) in CCSD(T). On the 3 that burn ligands, the mean absolute error was 1.68 eV (2.7% of the mean size) in ωB97M-V, 1.68 (2.7%) in ωB97M(2) and 0.32 (2.1%) in CCSD(T) (on the 1 that gave a value). No scored case had Rh or Ir.", "enthalpy_at_25_°C_eV": {"ωB97M-V": 3.53, "ωB97M(2)": 3.09}}}, "doses": [{"dose": "Cu(acac)2", "sum": "9/2 Cu9Al4(s) + 9 Cu(acac)2(g) → 18 Al(acac)* + 99/2 Cu*", "steps": [{"step": "Cu(acac)2(g) → Cu(acac)2*", "times": "9", "rev-vdW-DF2": [-4.47, 0.0, 3.7, 3.7, 3.6], "r²SCAN+rVV10": [-4.61, 0.0, 3.7, 3.7, 3.6], "optB88-vdW": [-4.74, 0.0, 3.7, 3.7, 3.6], "RPBE": [-2.16, 0.0, 3.7, 3.7, 3.6]}, {"step": "Cu(acac)2* → Cu(acac)* + acac*, with no saddle by assumption", "times": "9", "note": "Many starts of Cu(acac)2* fell apart as they relaxed on the learned potential PET-MAD, so the simulation lets it split and rejoin with no saddle, beside any path that has one. DFT didn't test that.", "reaction_energy_eV": {"rev-vdW-DF2": -0.45, "r²SCAN+rVV10": -0.52, "optB88-vdW": -0.38, "RPBE": -0.81}}, {"step": "Cu(acac)* → Cu* + acac*", "times": "9", "note": "Its lowest proposed path had no saddle. Any further barrier is the height of a pose on that path over the lowest one.", "rev-vdW-DF2": [-0.21, 0.0, 13.0, 13.1, 12.9], "r²SCAN+rVV10": [-0.2, 0.0, 13.0, 13.1, 13.0], "optB88-vdW": [-0.21, 0.0, 13.0, 13.1, 13.1], "RPBE": [-0.24, 0.0, 12.7, 12.6, 12.6], "log10_prefactor": 13.1}, {"step": "1/4 Cu9Al4(s) → 9/4 Cu(s) + Al*", "times": "18", "reaction_energy_eV": {"rev-vdW-DF2": 0.71, "r²SCAN+rVV10": 0.7, "optB88-vdW": 0.69, "RPBE": 0.72}}, {"step": "Al* + acac* → Al(acac)*", "times": "18", "note": "Its top is the highest of several saddles.", "rev-vdW-DF2": [-0.12, 0.63, 6.3, 7.5, 8.3], "r²SCAN+rVV10": [-0.12, 0.85, 3.9, 5.5, 6.6], "optB88-vdW": [-0.15, 0.57, 7.0, 8.0, 8.7], "RPBE": [0.15, 0.74, 5.2, 6.5, 7.5], "bonds_at_the_saddle": "Al–O 2.24 Å", "log10_prefactor": 13.0}, {"step": "Cu(s) → Cu*", "times": "81/2", "reaction_energy_eV": {"rev-vdW-DF2": 0.0, "r²SCAN+rVV10": -0.02, "optB88-vdW": 0.02, "RPBE": -0.13}}]}, {"dose": "Al(CH3)3", "sum": "18 Al(acac)* + 22 Al(CH3)3(g) + 99/2 Cu* → 11/2 Cu9Al4(s) + 18 Al(acac)(CH3)2(g) + 30 CH3(g)", "steps": [{"step": "Al(CH3)3(g) → Al(CH3)3*", "times": "22", "rev-vdW-DF2": [-0.87, 0.0, 5.0, 4.9, 4.9], "r²SCAN+rVV10": [-1.08, 0.0, 5.0, 4.9, 4.9], "optB88-vdW": [-0.9, 0.0, 5.0, 4.9, 4.9], "RPBE": [-0.03, 0.0, 0.4, 0.5, 0.7]}, {"step": "Al(CH3)3* → Al(CH3)2* + CH3*, with no saddle by assumption", "times": "22", "note": "Many starts of Al(CH3)3* fell apart as they relaxed on the learned potential PET-MAD, so the simulation lets it split and rejoin with no saddle, beside any path that has one. DFT didn't test that.", "reaction_energy_eV": {"rev-vdW-DF2": -0.31, "r²SCAN+rVV10": -0.38, "optB88-vdW": -0.32, "RPBE": -0.43}}, {"step": "Al(CH3)2* → Al(CH3)* + CH3*", "times": "22", "rev-vdW-DF2": [-0.08, 0.5, 6.3, 7.2, 7.9], "r²SCAN+rVV10": [-0.24, 0.32, 8.2, 8.8, 9.2], "optB88-vdW": [0.03, 0.57, 5.5, 6.6, 7.3], "RPBE": [-0.09, 0.63, 5.0, 6.1, 6.9], "bonds_at_the_saddle": "Al–C 2.56 Å", "log10_prefactor": 11.6}, {"step": "Al(CH3)* → Al* + CH3*", "times": "22", "rev-vdW-DF2": [0.08, 0.76, 3.6, 5.0, 6.0], "r²SCAN+rVV10": [-0.01, 0.9, 2.2, 3.8, 5.0], "optB88-vdW": [0.08, 0.76, 3.7, 5.0, 6.0], "RPBE": [0.22, 0.94, 1.7, 3.4, 4.6], "bonds_at_the_saddle": "Al–C 2.40 Å", "log10_prefactor": 11.7}, {"step": "Al(acac)* + CH3* → Al(acac)(CH3)*", "times": "18", "rev-vdW-DF2": [-0.75, 0.21, 9.8, 10.2, 10.5], "r²SCAN+rVV10": [-0.62, 0.24, 9.4, 9.9, 10.2], "optB88-vdW": [-0.87, 0.14, 10.5, 10.8, 11.0], "RPBE": [-0.57, 0.3, 8.9, 9.4, 9.8], "bonds_at_the_saddle": "Al–C 2.61 Å", "log10_prefactor": 12.0}, {"step": "Al(acac)(CH3)* + CH3* → Al(acac)(CH3)2*", "times": "18", "rev-vdW-DF2": [0.46, 1.16, -0.3, 1.9, 3.4], "r²SCAN+rVV10": [0.62, 1.21, -0.8, 1.4, 3.0], "optB88-vdW": [0.45, 1.18, -0.6, 1.6, 3.2], "RPBE": [0.5, 1.19, -0.6, 1.6, 3.1], "bonds_at_the_saddle": "Al–C 2.31 Å", "log10_prefactor": 12.0}, {"step": "Al(acac)(CH3)2* → Al(acac)(CH3)2(g)", "times": "18", "rev-vdW-DF2": [1.16, 1.16, 8.0, 10.1, 11.6], "r²SCAN+rVV10": [1.32, 1.32, 6.3, 8.7, 10.4], "optB88-vdW": [1.31, 1.31, 6.5, 8.8, 10.5], "RPBE": [-0.66, 0.0, 13.0, 13.1, 13.1], "log10_prefactor": 20.3}, {"step": "CH3* → CH3(g)", "times": "30", "rev-vdW-DF2": [2.19, 2.19, -6.5, -2.7, 0.0], "r²SCAN+rVV10": [2.18, 2.18, -6.4, -2.6, 0.1], "optB88-vdW": [2.18, 2.18, -6.4, -2.6, 0.0], "RPBE": [1.79, 1.79, -2.3, 0.8, 2.9], "log10_prefactor": 16.6}, {"step": "Cu* → Cu(s)", "times": "99/2", "reaction_energy_eV": {"rev-vdW-DF2": 0.0, "r²SCAN+rVV10": 0.02, "optB88-vdW": -0.02, "RPBE": 0.13}}, {"step": "9/4 Cu(s) + Al* → 1/4 Cu9Al4(s)", "times": "22", "reaction_energy_eV": {"rev-vdW-DF2": -0.71, "r²SCAN+rVV10": -0.7, "optB88-vdW": -0.69, "RPBE": -0.72}}]}]}, "competing_reactions": {"fastest_steps_of_each_reactant_and_ligand": {"Cu(acac)2*": [{"step": "Cu(acac)2* → Cu(acac)* + acac*", "note": "Its lowest proposed path had no saddle. Any further barrier is the height of a pose on that path over the lowest one. In DFT further bonds parted beyond its top.", "rev-vdW-DF2": [-0.45, 0.0, 13.0, 13.1, 13.1], "r²SCAN+rVV10": [-0.52, 0.0, 13.0, 13.1, 13.1], "optB88-vdW": [-0.38, 0.0, 13.0, 13.1, 13.1], "RPBE": [-0.81, 0.0, 13.0, 13.1, 13.1], "log10_prefactor": 13.1}, {"step": "Cu(acac)2* → Cu(CH3C(O)CHC(CH2)O)(acac)* + H*", "rev-vdW-DF2": [0.23, 0.77, 5.1, 6.2, 7.0], "r²SCAN+rVV10": [0.02, 0.74, 5.3, 6.4, 7.2], "optB88-vdW": [0.28, 0.79, 4.8, 6.0, 6.9], "RPBE": [0.52, 1.01, 2.4, 4.1, 5.2], "bonds_at_the_saddle": "C–H 1.75 Å", "log10_prefactor": 13.0}, {"step": "Cu(acac)2* + H* → Cu(acac)* + Hacac*", "note": "Its top isn't a converged saddle, but is held where a learned potential's was.", "rev-vdW-DF2": [0.51, -0.8, 1.6, 3.3], "r²SCAN+rVV10": [0.61, 1.5, -2.5, 0.2, 2.1], "optB88-vdW": [0.57, 1.44, -1.8, 0.8, 2.6], "RPBE": [0.54, 1.49, -2.4, 0.3, 2.2], "log10_prefactor": 13.4}, {"step": "Cu(acac)2* → Cu(acac)2(g)", "rev-vdW-DF2": [4.47, 4.47, -28.4, -20.1, -14.4], "r²SCAN+rVV10": [4.61, 4.61, -29.8, -21.4, -15.4], "optB88-vdW": [4.74, 4.74, -31.2, -22.5, -16.4], "RPBE": [2.16, 2.16, -3.7, 0.2, 2.9], "log10_prefactor": 19.2}], "Al(CH3)3*": [{"step": "Al(CH3)3* → Al(CH3)2* + CH3*", "rev-vdW-DF2": [-0.31, 0.02, 12.6, 12.6, 12.7], "r²SCAN+rVV10": [-0.38, 0.01, 12.7, 12.7, 12.7], "optB88-vdW": [-0.32, 0.01, 12.7, 12.7, 12.7], "RPBE": [-0.43, 0.01, 12.7, 12.7, 12.7], "bonds_at_the_saddle": "Al–C 2.79 Å", "log10_prefactor": 12.8}, {"step": "Al(CH3)3* → Al(CH3)3(g)", "rev-vdW-DF2": [0.87, 0.87, 8.7, 10.1, 11.1], "r²SCAN+rVV10": [1.08, 1.08, 6.4, 8.3, 9.5], "optB88-vdW": [0.9, 0.9, 8.4, 9.9, 10.9], "RPBE": [0.03, 0.03, 13.0, 13.1, 13.1], "log10_prefactor": 17.8}], "acac*": [{"step": "acac* → CH3CCHC(CH3)O* + O*", "rev-vdW-DF2": [-0.79, 0.41, 7.7, 8.3, 8.8], "r²SCAN+rVV10": [-0.97, 0.46, 7.2, 7.9, 8.4], "optB88-vdW": [-0.95, 0.36, 8.2, 8.8, 9.1], "RPBE": [0.22, 1.1, 0.3, 2.3, 3.6], "bonds_at_the_saddle": "C–O 1.94 Å", "log10_prefactor": 12.0}, {"step": "acac* → CH3C(O)CHC(CH2)O* + H*", "rev-vdW-DF2": [0.11, 1.04, 2.7, 4.3, 5.5], "r²SCAN+rVV10": [0.02, 1.05, 2.6, 4.2, 5.4], "optB88-vdW": [0.16, 1.06, 2.5, 4.1, 5.3], "RPBE": [0.54, 1.29, 0.1, 2.1, 3.6], "bonds_at_the_saddle": "C–H 1.70 Å", "log10_prefactor": 13.5}], "CH3*": [{"step": "CH3* → CH2* + H*", "rev-vdW-DF2": [0.57, 1.35, -0.9, 1.4, 3.0], "r²SCAN+rVV10": [0.5, 1.33, -0.6, 1.6, 3.2], "optB88-vdW": [0.6, 1.42, -1.6, 0.8, 2.5], "RPBE": [0.72, 1.47, -2.1, 0.4, 2.2], "bonds_at_the_saddle": "C–H 1.92 Å", "log10_prefactor": 13.3}, {"step": "CH3* → CH3(g)", "values": "as above"}]}, "the_precursor_alone": {"about": "One dose and purge of the precursor on the clean face at 400 °C, in rev-vdW-DF2's simulation.", "gases_given_off_less_taken_up_per_nm2": {"H2(g)": 4.8, "Cu(acac)2(g)": -2.5, "CH3CCH(g)": 0.4, "C2H2(g)": 0.36, "CH3CHCHC(CH3)O(g)": 0.34, "C2H4(g)": 0.0052}, "left_on_each_nm2": {"O*": 5.3, "Al*": 3.0, "CHCC*": 2.9, "Al(acac)*": 2.2, "Cu*": 2.0, "CH3CCHCCH2*": 0.37}, "one_of_its_routes": "CuAl2(s) + Cu(acac)2(g) → 2 Al(acac)* + 2 Cu*", "steps": [{"step": "Cu(acac)2(g) → Cu(acac)2*", "values": "as above"}, {"step": "Cu(acac)2* → Cu(acac)* + acac*, with no saddle by assumption", "values": "as above"}, {"step": "Cu(acac)* → Cu* + acac*", "values": "as above"}, {"step": "1/2 CuAl2(s) → 1/2 Cu(s) + Al*", "times": "2", "reaction_energy_eV": {"rev-vdW-DF2": 0.27, "r²SCAN+rVV10": 0.19, "optB88-vdW": 0.28, "RPBE": 0.27}}, {"step": "Al* + acac* → Al(acac)*", "times": "2", "values": "as above"}, {"step": "Cu(s) → Cu*", "values": "as above"}]}, "by_thermodynamics": {"about": "Each reactant's most favourable overall reaction by itself or with the film, whatever its rate, among the calculated solids and this network's gases, by rev-vdW-DF2's free energy at 300 °C.", "Cu(acac)2": {"reaction": "17 CuAl2(s) + Cu(acac)2(g) → 4/3 Al2O3(s) + 10/3 Al4C3(s) + 18 CuAl(s) + 7 H2(g)", "electronic energy, and free energy at 200, 300 and 400 °C with each gas at 1 bar, in eV": {"rev-vdW-DF2": [-17.34, -20.57, -20.88, -21.2], "r²SCAN+rVV10": [-19.8, -23.02, -23.34, -23.66], "optB88-vdW": [-19.95, -23.18, -23.49, -23.81], "RPBE": [-11.14, -14.36, -14.67, -14.99]}, "agreement": "The functionals agree on the sign at 300 °C, where they differ by up to 8.82 eV, or 43% of its mean size."}, "Al(CH3)3": {"reaction": "3 CuAl2(s) + Al(CH3)3(g) → Al4C3(s) + 3 CuAl(s) + 9/2 H2(g)", "electronic energy, and free energy at 200, 300 and 400 °C with each gas at 1 bar, in eV": {"rev-vdW-DF2": [-0.13, -2.18, -2.44, -2.7], "r²SCAN+rVV10": [-0.29, -2.34, -2.6, -2.87], "optB88-vdW": [-0.52, -2.57, -2.83, -3.1], "RPBE": [1.31, -0.74, -1.0, -1.27]}, "agreement": "The functionals agree on the sign at 300 °C, where they differ by up to 1.83 eV, or 83% of its mean size."}}, "decomposition_in_the_gas": {"method": "Single points in Gaussian bases in our DFT code, on PBE0-D3(BJ) structures, for the single steps that a search with the learned potential OrbMol-v2 found likeliest. Saddles have transition-state theory's rates, and bonds that break without one a ceiling, from rejoining at every collision. The rates are for 10 Pa of the vapour in 100 Pa of N2, and are forward ones alone, so less is lost where the products rejoin. Surfaces, chains and routes of several steps aren't counted, and can be far faster. Against 5 measured rates of silanes' and aluminium alkyls' eliminations at high pressure, the rates were off by a mean factor of 18.1 in ωB97M-V, 19.8 in PBE0-D3(BJ) and 86.0 in r²SCAN-D4. As free-energy barriers, in ωB97M-V, 8 differences between them of over 0.2 eV (0.68 on average) were 29% off, and 100% had the right sign. So ωB97M-V missed our pass mark (tenfold, with differences under 50% off and 85% right in sign). No transition metal's rate was checked, nor the slowing at low pressure. These rates aren't in the simulation.", "Cu(acac)2": {"fastest_at_400_°C": "Cu(acac)2 → Cu(acac) + acac", "log10 of a ceiling on the calculated channels' forward rate per second at 200, 300 and 400 °C": {"ωB97M-V": [-11.2, -6.0, -2.1], "PBE0-D3(BJ)": [-11.6, -6.8, -3.0], "r²SCAN-D4": [-8.2, -4.2, -1.4], "ωB97M(2)": [-9.2, -4.1, -0.4]}}, "Al(CH3)3": {"fastest_at_400_°C": "Al(CH3)3 → Al(CH3)2 + CH3", "log10 of a ceiling on the calculated channels' forward rate per second at 200, 300 and 400 °C": {"ωB97M-V": [-21.6, -14.8, -9.9], "PBE0-D3(BJ)": [-18.9, -12.6, -8.1], "r²SCAN-D4": [-17.6, -11.4, -7.1], "ωB97M(2)": [-21.1, -14.3, -9.6], "CCSD(T)": [-20.3, -13.7, -9.0]}}}}, "simulated_growth": {"about": "Simulated every 25 °C. Growth is the metal's atoms a nm² in the last cycle, and counts from 0.15. It's unlimited, as in chemical vapour deposition, if it's over 30 or if a dose of the precursor by itself still deposits over a quarter as much after 200 to 1,900 s of it, on the shared steps, which lack any traps or routes that this cycle's add. That deposit may then still be changing, by tenfold or more. What one reactant deposits otherwise is named at about that share, and etching is a net loss of the metal. Such rates assume an endless supply of gas. Self-limited growth needn't be saturated, since the cycle may clear the residues that stop a reactant by itself. A window is where growth is self-limited, the metal's share of the deposit is within 9 at.% of the film's, the precursor doesn't go on depositing with its residues, and no foreign solid is named. One is named only if it's favoured at the end of every dose (in unlimited growth, of the precursor's), among the elements and the incomplete set of compounds, nearly all binary, that were calculated. The face also has to hold over one atom a nm² of each of its foreign elements, even if only in whole ligands, so a solid may be favoured within a window too. Of several, the one that gains most for each of its atoms is named, though another may be more stable. Where the cycles swing, and no solid passes that test in all of them, one that passes it in over half of them is named. All four functionals put every checked deposition from a halide, a carbonyl or RuO4 too far uphill, by about half of its enthalpy's mean size, so a lack of growth, or etching, may be false even where they agree.", "doubt": "Any metal from the precursor by itself grows at this compound face's rates, though it would soon cover the face, so such growth may be false. As the precursor lands, a ligand already lets go of much of its hold on the metal, so its binding includes that, and its first barriers aren't those of the whole molecule. Whether a search finds such a form is partly chance, and can make similar precursors' binding differ by over 2 eV. The precursor's carbon has no sink in the model's main runs, so any that stays shuts the face, and limits the growth by assumption. A lack of deposition by the precursor alone, or a window's upper end, is therefore no sign that it's stable. In the other limit, if its carbon can also become graphite with no barrier, which may be too easy, the precursor alone still stops up to 650 °C in rev-vdW-DF2. Other residues, or fragments that don't reach bare C, can still shut the face, so that is no sign of stability either. At 250 °C in r²SCAN+rVV10, where no growth is given, Cu starts to deposit within 200 more cycles, though perhaps not as the pure film. A functional was run so long at one temperature at most, so growth may start late at others too. At 250 and 400 °C in rev-vdW-DF2; 275 to 300 °C in r²SCAN+rVV10; 250 to 275 and 375 to 400 °C in optB88-vdW; 300 and 375 °C in RPBE the cycles don't settle, but swing, and their mean is given. Such swings need the model's uniform layer, and may not be real. Near or below the simulated amounts of Cu* and O*, DFT's layers rebuild the face or react, so their saturation is unsure, and a real face may go on reacting.", "rev-vdW-DF2": {"outcomes": {"50 to 100 °C": "no growth of CuAl2, with solid Al2O3 favoured", "125 to 150 °C": "no growth of CuAl2, with solid C favoured", "175 to 275 °C": "no growth of CuAl2, with solid C favoured; the co-reactant by itself, from the clean face, goes on depositing its own metal", "300 °C": "growth, off the film's composition, with solid C favoured; the co-reactant by itself, from the clean face, goes on depositing its own metal", "325 °C": "growth, with solid C favoured; the co-reactant by itself, from the clean face, goes on depositing its own metal", "350 to 375 °C": "no growth of CuAl2, with solid C favoured; the co-reactant by itself, from the clean face, goes on depositing its own metal", "400 to 450 °C": "growth, off the film's composition, with solid C favoured; the co-reactant by itself, from the clean face, goes on depositing its own metal", "475 to 600 °C": "the cycles deposit an excess of the co-reactant's metal, off the film's composition, with solid C favoured; the co-reactant by itself, from the clean face, goes on depositing its own metal", "625 to 650 °C": "unlimited growth, off the film's composition, with solid C favoured; the co-reactant by itself, from the clean face, goes on depositing its own metal"}, "°C": [100, 150, 200, 250, 300, 350, 400], "Cu in a cycle": [0, 0, 0, 0.12, 0.25, 0.0095, 0.32], "Al in a cycle": [0, 0, 0, -0.021, 0.11, 0.36, 3.4], "Cu from the precursor alone, with no sink for its carbon": [0, 0, 0, 0, 0, 0, 0], "Cu from the precursor alone, if its residues can form solids, and its carbon graphite, with no barrier": [0, 0, 0, 0, 0.0072, 0.017, 0], "atoms from Al(CH3)3 alone, in one dose after a long exposure of the clean face": [0, 0.047, 0.86, 10, 70, 340, 1300], "still_changing_in_the_last_cycle": "225, 325, 375 and 450 °C", "earlier_cycles_that_did_grow_where_the_last_doesn't,_if_ten_or_more": {"275 °C": 22, "350 °C": 20}, "where_the_layer_swings_from_cycle_to_cycle_so_that_the_last_ones'_mean_is_given": "250, 400 to 425 and 475 °C", "C left in broken ligands by its first dose": [11, 11, 11, 11, 11, 11, 10], "at_275_°C_where_the_cycles_give_no_growth": {"left_on_each_nm2": {"Cu*": 6.3, "O*": 5.2, "CH3CCHCCH2*": 1.4, "CHCC*": 1.2}, "most_limiting_step": "CH3* → CH3(g), in the dose and purge of Al(CH3)3. Its barrier on the bare face is 2.19 eV. Made ten times faster both ways, it raises the growth a few cycles later from 0.12 to 0.46, the most of 10 tried that pile up no residue. Over the last 20 of 200 more cycles the mean growth is 0.41 with that haste, and 0.11 without."}}, "r²SCAN+rVV10": {"outcomes": {"50 to 100 °C": "no growth of CuAl2, with solid Al2O3 favoured", "125 °C": "no growth of CuAl2, with solid C favoured", "150 to 250 °C": "no growth of CuAl2, with solid C favoured; the co-reactant by itself, from the clean face, goes on depositing its own metal", "275 to 300 °C": "growth, off the film's composition, with solid C favoured; the co-reactant by itself, from the clean face, goes on depositing its own metal", "325 to 650 °C": "the cycles deposit an excess of the co-reactant's metal, with solid C favoured; the co-reactant by itself, from the clean face, goes on depositing its own metal"}, "°C": [100, 150, 200, 250, 300, 350, 400], "Cu in a cycle": [0, 0, 0, 0, 1.0, 0, 0], "Al in a cycle": [0, 0, 0, 0.006, 1.1, 8.7, 65], "Cu from the precursor alone, with no sink for its carbon": [0, 0, 0, 0, 0, 0, 0], "Cu from the precursor alone, if its residues can form solids, and its carbon graphite, with no barrier": [0, 0, 0, 0, 0, 0.0082, 0], "atoms from Al(CH3)3 alone, in one dose after a long exposure of the clean face": [0.011, 0.52, 10, 110, 760, 3900, 16000], "still_changing_in_the_last_cycle": "325 °C", "where_the_layer_swings_from_cycle_to_cycle_so_that_the_last_ones'_mean_is_given": "275 to 300 °C", "C left in broken ligands by its first dose": [10, 10, 11, 11, 11, 11, 11], "at_250_°C_where_the_cycles_give_no_growth": {"left_on_each_nm2": {"Al*": 7.2, "Al(CH3)*": 6.2, "O*": 4.7, "CH3CCHCCH2*": 2.2}, "Cu in a cycle, as the mean of the last 20 of 200 more": 0.3, "most_limiting_step": "None was confirmed. Making CH3CCHCCH2* → CH2CCH* + CH3C* ten times faster both ways raises the growth a few cycles later from 0.00027 to 0.91, the most of 4 tried that pile up no residue, but that gain fades. Over the last 20 of 200 more cycles the mean growth is 0.33 with that haste, and 0.3 without. No other step was followed so long."}}, "optB88-vdW": {"outcomes": {"50 to 125 °C": "no growth of CuAl2, with solid Al2O3 favoured", "150 to 200 °C": "no growth of CuAl2, with solid C favoured", "225 to 275 °C": "no growth of CuAl2, with solid C favoured; the co-reactant by itself, from the clean face, goes on depositing its own metal", "300 to 350 °C": "growth, off the film's composition, with solid C favoured; the co-reactant by itself, from the clean face, goes on depositing its own metal", "375 °C": "growth, with solid C favoured; the co-reactant by itself, from the clean face, goes on depositing its own metal", "400 to 450 °C": "growth, off the film's composition, with solid C favoured; the co-reactant by itself, from the clean face, goes on depositing its own metal", "475 to 650 °C": "the cycles deposit an excess of the co-reactant's metal, off the film's composition, with solid C favoured; the co-reactant by itself, from the clean face, goes on depositing its own metal"}, "°C": [100, 150, 200, 250, 300, 350, 400], "Cu in a cycle": [0, 0, 0, 0.055, 0.26, 0.9, 0.53], "Al in a cycle": [0, 0, 0, -0.037, 0.12, 0.62, 2.4], "Cu from the precursor alone, with no sink for its carbon": [0, 0, 0, 0, 0, 0, 0], "Cu from the precursor alone, if its residues can form solids, and its carbon graphite, with no barrier": [0, 0, 0, 0, 0.0073, 0.016, 0], "atoms from Al(CH3)3 alone, in one dose after a long exposure of the clean face": [0, 0, 0.11, 1.4, 11, 59, 250], "still_changing_in_the_last_cycle": "300, 450 and 500 °C", "where_the_layer_swings_from_cycle_to_cycle_so_that_the_last_ones'_mean_is_given": "250 to 275, 325 and 375 to 425 °C", "C left in broken ligands by its first dose": [11, 11, 11, 11, 11, 11, 8.5], "at_275_°C_where_the_cycles_give_no_growth": {"left_on_each_nm2": {"O*": 6.0, "Cu*": 4.8, "Al(acac)*": 1.7, "CH3CCHCCH2*": 1.6}}}, "RPBE": {"outcomes": {"50 °C": "no growth of CuAl2, with solid C favoured", "75 °C": "self-limited growth, off the film's composition, with solid C favoured", "100 to 250 °C": "no growth of CuAl2, with solid C favoured", "275 °C": "self-limited growth, off the film's composition, with solid C favoured", "300 to 325 °C": "growth, off the film's composition, with solid C favoured; the co-reactant by itself, from the clean face, goes on depositing its own metal", "350 °C": "growth, with solid C favoured; the co-reactant by itself, from the clean face, goes on depositing its own metal", "375 to 400 °C": "growth, off the film's composition, with solid C favoured; the co-reactant by itself, from the clean face, goes on depositing its own metal", "425 to 475 °C": "the cycles deposit an excess of the co-reactant's metal, off the film's composition, with solid C favoured; the co-reactant by itself, from the clean face, goes on depositing its own metal", "500 to 550 °C": "the cycles deposit an excess of the co-reactant's metal, off the film's composition, with solid Al2O3 favoured; the co-reactant by itself, from the clean face, goes on depositing its own metal", "575 to 650 °C": "unlimited growth, off the film's composition, with solid C favoured; the co-reactant by itself, from the clean face, goes on depositing its own metal"}, "°C": [100, 150, 200, 250, 300, 350, 400], "Cu in a cycle": [0.012, 0, 0, 0.12, 0.53, 1.1, 0.55], "Al in a cycle": [0, 0, 0, 0.052, 0.31, 2.1, 25], "Cu from the precursor alone, with no sink for its carbon": [0, 0, 0, 0, 0, 0.011, 0.011], "Cu from the precursor alone, if its residues can form solids, and its carbon graphite, with no barrier": [0, 0, 0, 0, 0, 0.016, 0.013], "atoms from Al(CH3)3 alone, in one dose after a long exposure of the clean face": [0, 0, 0, 0.012, 0.32, 3.7, 30], "still_changing_in_the_last_cycle": "75, 225, 350, 400 and 475 °C", "earlier_cycles_that_did_grow_where_the_last_doesn't,_if_ten_or_more": {"50 °C": 61, "100 °C": 11, "250 °C": 13}, "where_the_layer_swings_from_cycle_to_cycle_so_that_the_last_ones'_mean_is_given": "275 to 300, 375 and 500 to 550 °C", "C left in broken ligands by its first dose": [3.1, 11, 11, 11, 11, 11, 11], "at_50_°C_where_the_cycles_give_no_growth": {"left_on_each_nm2": {"Cu*": 6.5, "CH3*": 3.1, "O*": 0.57, "CH3CCHCCH2*": 0.25}, "most_limiting_step": "CH3* → CH3(g), in the dose and purge of Cu(acac)2. Its barrier on the bare face is 1.79 eV. Made ten times faster both ways, it raises the growth a few cycles later from 0.15 to 0.39, the most of 3 tried that pile up no residue. Over the last 20 of 200 more cycles the mean growth is 0.36 with that haste, and 0.14 without."}}, "rev-vdW-DF2, if every adsorbate crowds every other": {"50 to 200 °C": "no growth of CuAl2, with solid Al2O3 favoured", "225 to 275 °C": "no growth of CuAl2, with solid C favoured", "300 to 375 °C": "no growth of CuAl2, with solid C favoured; the co-reactant by itself, from the clean face, goes on depositing its own metal", "400 to 650 °C": "no growth of CuAl2, with solid Al2O3 favoured; the co-reactant by itself, from the clean face, goes on depositing its own metal"}}, "one_simulated_cycle": {"about": "Cycle 100 of rev-vdW-DF2's simulation at 300 °C, on each nm². Only the largest amounts are given.", "doses": [{"dose": "Cu(acac)2", "gases_given_off_less_taken_up": {"Cu(acac)2(g)": -0.25}, "left_after_its_purge": {"Cu*": 6.4, "O*": 5.8, "CHCC*": 3.0, "Al(acac)*": 0.5, "CH3CCHCCH2*": 0.23}, "change_in_solids": {"Cu3Al(s)": 0.2, "Cu9Al4(s)": -0.08, "CuAl(s)": -0.075, "Cu(s)": 0.023}}, {"dose": "Al(CH3)3", "gases_given_off_less_taken_up": {"CH3(g)": 0.85, "Al(CH3)3(g)": -0.62, "Al(acac)(CH3)2(g)": 0.51, "H2(g)": 0.0073}, "left_after_its_purge": {"Cu*": 6.0, "O*": 5.8, "CHCC*": 3.0, "Al*": 0.27, "CH3CCHCCH2*": 0.22}, "change_in_solids": {"Cu3Al(s)": -0.2, "Cu9Al4(s)": 0.11, "CuAl(s)": 0.077, "Cu(s)": -0.023}}]}, "simulated_window_up_to_400_°C": {"rev-vdW-DF2": "none", "r²SCAN+rVV10": "none", "optB88-vdW": "none", "RPBE": "none", "agreement": "No functional has one.", "rev-vdW-DF2, if every adsorbate crowds every other": "none", "self-limited growth, without the window's other conditions": {"rev-vdW-DF2": "none", "r²SCAN+rVV10": "none", "optB88-vdW": "none", "RPBE": "75 and 275 °C"}}}